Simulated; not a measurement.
{"formula": "Bi2WO4(TeO3)2", "space_group": "C2/c", "property": "point defect", "of": {"defect": "Te on Bi's site"}, "method": {"name": "HSE06 supercell at one k-point, with the atoms held where r²SCAN+rVV10 left them after a search in PBEsol, and corrected for its size", "program": "VASP 6.6.1, with our DFT code for the band gap and the permittivities, and pydefect 0.10.1 for the correction"}, "notes": ["Charges from +1 to −3 were calculated, in a supercell of 90 atoms whose images lie 10.4 Å apart. There, at one mean-value k-point, away from Γ, VASP relaxed 20 defect structures with PBEsol, and then, with r²SCAN+rVV10, the best at each charge that the defect held. A relaxation stops, often at its first step in the second functional, once it is predicted to gain under 4 meV more in the first or 8 meV in the second, and that gain is counted. One that runs out of steps may have up to 50 meV left. The size correction (after Kumagai and Oba) uses a static permittivity of 17 to 32 by axis.", "Only the nearest neighbours are listed, so longer bonds may be left out.", "In such a compound of Bi and W, HSE06's gap may be too wide as well as too narrow, and the levels' depths err with it.", "The remaining notes are on the crystal's structure and ground state.", "Without spin–orbit coupling, a wide gap in r²SCAN+rVV10 of an oxide of Bi is typically within about 10% of the measured edge of absorption.", "With spin–orbit coupling a gap in r²SCAN+rVV10 is usually too narrow, so it needn't be nearer the real one than the gap without."], "caution": "Some of these results are doubtful; see the notes after them.", "structure": {"cell": {"a": 12.478, "b": 5.584, "c": 12.224, "beta": 91.19}, "sites": [["Bi", "8f", 0.0921, 0.2443, 0.0463], ["W", "4e", 0, 0.8142, 0.25], ["Te", "8f", 0.1928, 0.2682, 0.3581], ["O", "8f", 0.0021, 0.0961, 0.8998], ["O", "8f", 0.0761, 0.3942, 0.4383], ["O", "8f", 0.1101, 0.3849, 0.7409], ["O", "8f", 0.1156, 0.1096, 0.2453], ["O", "8f", 0.2186, -0.0024, 0.4499]], "relaxed_in": "r²SCAN+rVV10", "starting_structure": "a calculated one from the Materials Project"}, "values": {"host_band_gap_eV": 3.9, "stable_charges": [1, -3], "transition_levels": [{"charges": "+1/-3", "above_valence_band_eV": 3.12, "below_conduction_band_eV": 0.79}]}, "ground_state": {"method": "r²SCAN+rVV10", "program": "our DFT code", "energy_above_hull_meV_per_atom": 0, "magnetic_order": "none"}, "notes_on_the_results": {"notes": ["VASP then ran HSE06 on six of the defect's structures and on the perfect cell, with the atoms held. Those are the states that were stable in r²SCAN or might become so, and the hybrid hasn't tested any other charge. The valence-band top is the perfect cell's highest level, moved by r²SCAN's step from its k-point to the true top, and the gap of 3.9 eV is HSE06's by our DFT code. These values leave out spin–orbit coupling, which narrows the ground state's gap by 0.27 eV.", "As the Fermi level rises through the gap, the defect's charge goes from +1 to −3. (+1/−3) lies 3.12 eV above the valence-band top and 0.79 eV below the conduction-band bottom. It takes more than one electron at once (negative U), and there the charge 0 lies 0.22 eV higher, −1 lies 0.33 eV higher and −2 lies 0.55 eV higher.", "Counting from the valence-band top, the study from r²SCAN+rVV10's energies, in the same gap, has (+1/−3) at 3.02 eV.", "At a charge of +1, it has 6 O at 1.93 to 2.65 Å, where Bi had 6 O at 2.25 to 2.56 Å, and lies 0.4 Å off the site. At a charge of −3, it has 2 O at 2.23 to 2.39 Å, where Bi had 6 O at 2.25 to 2.56 Å (of which 5 O are now 2.91 to 3.54 Å away), and lies 1.4 Å off the site, and one O atom has moved 0.8 Å off its site.", "At a charge of 0, HSE06 leaves a force of 0.7 eV/Å, net of any in the perfect cell, on an atom of a localised state that misses being stable by 0.22 eV, so that state might gain up to some tenths of an eV by relaxing.", "The remaining notes are on the crystal's structure and ground state.", "The ground state's band edges weren't searched for again with spin–orbit coupling, so its gap with that may be too wide."], "on_the_method": {"known_error": "This sort of defect wasn't checked systematically, but donors' levels deeper than 0.1 eV were 0.3 eV from measured ones on average, and anion vacancies' 0.5 eV."}}, "run_times": {"this_property": ["Our DFT code, r²SCAN single point (30 atoms, 24 k-points): 17 s on 4 vCPUs (AMD EPYC).", "Our DFT code, r²SCAN single point (30 atoms, 108 k-points): 17 s on 16 vCPUs (AMD EPYC).", "Our DFT code, r²SCAN single point with band energies, 2 runs (30 atoms, 24 k-points): 10 s (bands at 44 k-points) and 10 s (bands at 12 k-points) on 16 vCPUs (AMD EPYC).", "Our DFT code, HSE06 single point with band energies (30 atoms, 24 k-points, bands at 1 k-point): 2.9 min on 16 vCPUs (AMD EPYC).", "Our DFT code, r²SCAN single point with band energies (30 atoms, 60 k-points, bands at 4 k-points): 19 s on 16 vCPUs (Intel Xeon).", "Our DFT code, r²SCAN DFPT Γ-point phonons, permittivity and Born charges with their ground state (30 atoms, 24 k-points, further k-points of its own for the field's response): 1.8 min on 16 vCPUs (Intel Xeon).", "pydefect, finite-size charge corrections, 33 runs: 2 to 4 s each on 4 vCPUs, summing to 76 s.", "Its runs, timed or not, include those on the perfect crystal, and the semilocal search for the defect's structures."]}}